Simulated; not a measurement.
{"formula": "LiCl", "space_group": "Fm-3m", "property": "the electronic and static permittivities, Born charges and optical vibrations at Γ", "method": {"name": "the dielectric response, starting from the crystal as relaxed in PBEsol", "program": "our DFT code", "run_in": "PBEsol", "as_run": ["Our DFT code calculated the response to a field and the vibrations at Γ by perturbation theory in PBEsol, for the relaxed crystal."], "by_quantity": ["birefringence: PBEsol, of the electrons alone, at long wavelengths; in size", "refractive index: PBEsol, of the electrons alone, at long wavelengths"], "in_general": "Perturbation theory gives the electronic permittivity and, except in most magnets, the Born charges. Where it can't take the ground state's functional, another stands in. Harmonic vibrations give the ions' part. Against measurements, r²SCAN's electronic permittivity was typically 5% off (HSE06's 2%), at worst 31% high or 66% low, and the top frequency 3%. Across 120 crystals, r²SCAN's static permittivity was typically 4% off below 20, and 21% above. Our DFT code gives the electrons' response and force constants. A repeat uses VASP. Our own scripts take slopes where runs give only forces or Berry phases, impose symmetry and sum rules, find the modes, and apply Gonze and Lee's formulas."}, "notes": ["Our DFT code calculated the response to a field and the vibrations at Γ by perturbation theory in PBEsol, for the relaxed crystal."], "structure": {"cell": {"a": 5.063}, "sites": [["Li", "4a", 0, 0, 0], ["Cl", "4b", 0.5, 0.5, 0.5]], "relaxed_in": "PBEsol", "starting_structure": "a measured one from the Crystallography Open Database"}, "values": {"electronic_permittivity": 3.07, "static_permittivity": 11.5, "refractive_index": 1.752, "birefringence": 0, "lowest_optical_vibration_at_Γ_in_cm⁻¹": 206, "highest_vibration_at_Γ_without_the_longitudinal_shift_in_cm⁻¹": 206, "highest_vibration_at_Γ_with_the_longitudinal_shift_in_cm⁻¹": 400}, "notes_on_the_results": {"notes": ["Electronic permittivity ε∞, with the ions held: 3.07. Well below the gap and above the vibrations, the mean gives a refractive index of 1.752.", "Born charges in e, as means over directions: Li +1.17, Cl −1.17.", "Static permittivity, with the ions free and the cell held: 11.5. The ions' part comes from the vibration at 206 cm⁻¹, whose kinetic energy is 84% Li and 16% Cl.", "Optical vibrations at Γ, without the longitudinal shift, in cm⁻¹: 206* (×3). Those marked * are infrared-active. With the field that a long polar wave brings, the highest frequency in any direction is 400 cm⁻¹."]}, "run_times": {"this_calculation": ["Our DFT code, PBEsol DFPT Γ-point phonons, permittivity and Born charges with their ground state (2 atoms, 7×7×7 k-mesh, 8×8×8 k-mesh for the field's response in a reduced basis): 4 s on 4 vCPUs (Intel Xeon)."]}}